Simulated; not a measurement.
{"formula": "NiTe2", "space_group": "P-3m1", "property": "relaxed structure and ground state", "method": {"name": "revPBE+D3", "program": "dft", "in_general": "The crystal is relaxed with density functional theory in a plane-wave PAW code, using revPBE+D3, with spin. That is revPBE, a GGA functional, with the D3(BJ) correction for dispersion forces. DFT starts from a learned potential's guess (PET-MAD or PET-OMat) where that lies near the starting structure, and from the starting structure too where the guess goes far. A few collinear magnetic orders are tried wherever a moment survives, and the relaxation keeps the starting symmetry unless such an order lowers it. All this is at 0 K, for perfectly ordered crystals, without zero-point energy, spin–orbit coupling or a Hubbard U."}, "caution": "Some of these results are doubtful; see the notes after them.", "values": {"volume_Å3_per_atom": 21.18, "density_g_per_cm3": 8.2, "formation_energy_eV_per_atom": -0.285, "band_gap_eV": 0.0, "magnetic_order": "none"}, "structure": {"cell": {"a": 3.823, "c": 5.019}, "sites": [["Ni", "1a", 0, 0, 0], ["Te", "2d", "1/3", "2/3", 0.261]], "relaxed_in": "revPBE+D3", "starting_structure": "a measured one from the Crystallography Open Database", "before_relaxation": {"space_group": "P-3m1", "cell": {"a": 3.869, "c": 5.308}, "sites": [["Ni", "1a", 0, 0, 0], ["Te", "2d", "1/3", "2/3", 0.25]]}}, "measured": ["Measured at an unlisted temperature: a = 3.869 Å and c = 5.308 Å (Tengner, Zeitschrift für anorganische und allgemeine Chemie 239, 126, 1938; COD 1539163). Cells that old were often given in kX units, and so may be 0.2% too short. The relaxed volume is 7.7% smaller. In the measured cell, the relaxed fractional coordinates put every atom within 0.06 Å of its measured place."], "notes_on_the_results": {"notes": ["Relaxed NiTe₂: space group P-3m1, 3 atoms in the primitive cell, 21.18 Å³ per atom, 8.20 g/cm³", "Neighbours: Ni has 6 Te at 2.57 Å [NiTe₆ octahedron, angles 84 to 96°]. Te has 3 Ni at 2.57 Å. The shortest Ni–Ni distance is 3.82 Å.", "The strongest bonds, judged by their lengths, form layers, and the shortest contact between those is Te–Te at 3.26 Å.", "Formation energy: −0.285 eV per atom, from ferromagnetic fcc Ni (space group Fm-3m) and trigonal Te (space group P3_121).", "D3's coefficients for Ni aren't steady in this crystal. As its lengths go from 85% to 102%, their change moves D3's energy by 18.1 meV per atom, by the program s-dftd3. In our tests of HSE06+D3, crystals in which it moved by over 8 meV per atom typically came out 2% larger in volume than in r²SCAN+rVV10, and others 3% smaller. So this cell and its energy may be false.", "Magnetism: no moments. No lower state came from starting with parallel or opposed spins.", "Band gap (revPBE+D3): none, so it is a metal. The density of states at the Fermi level, averaged over about 0.1 eV, is 0.51 per eV per atom."], "on_the_method": {"caveats": ["D3's coefficients for Ni aren't steady in this crystal. As its lengths go from 85% to 102%, their change moves D3's energy by 18.1 meV per atom, by the program s-dftd3. In our tests of HSE06+D3, crystals in which it moved by over 8 meV per atom typically came out 2% larger in volume than in r²SCAN+rVV10, and others 3% smaller. So this cell and its energy may be false.", "D3's coefficients change steeply with this crystal's size, which may have given it a false cell, energy, modulus or magnetic order."]}}, "run_times": {"this_calculation": ["revPBE+D3 single point, 10 runs: from 4 s (3 atoms, 486 k-points, light settings) to 11 s (6 atoms, 350 k-points, spin-polarised, light settings) on 4 vCPUs, summing to 58 s.", "revPBE+D3 relaxation, 2 runs (3 atoms): 8 s (700 k-points, 7 steps) and 18 s (3,757 k-points, 5 steps) on 4 vCPUs (AMD EPYC).", "revPBE+D3 single point with band energies (3 atoms, 800 k-points, bands at 406 k-points): 8 s on 4 vCPUs (AMD EPYC).", "s-dftd3, D3 dispersion energies at several volumes (3 atoms): 2 s on 4 vCPUs (Intel Xeon).", "Together these used 6.3 vCPU-minutes."]}}